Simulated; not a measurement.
{"formula": "Li6H5F", "space_group": "C2/m", "property": "refractive index and optical absorption", "method": {"name": "r²SCAN by independent particles, moved to HSE06's gap, without excitons, local fields, phonons or spin–orbit coupling", "program": "dft", "known_error": "In our tests on 54 crystals with direct gaps over 1.2 eV, it missed the refractive index measured below the gap by 3% on average, while Abbe numbers were about a quarter too high, and absorption near the edge was often only half the measured."}, "notes": ["The onsets rest on HSE06's gap, which is too narrow in such halides, and leave out excitons, which lower a real edge and so take back part of that error. In our tests on five, that gap lay from 1.5 eV under the measured edge of absorption to 0.3 above it.", "Coordinates of k are in the reciprocal axes of the conventional cell.", "The remaining notes are on the crystal's structure and ground state.", "The gap in r²SCAN is typically 20 to 30% too narrow, by our tests."], "structure": {"cell": {"a": 4.913, "b": 8.507, "c": 4.913, "beta": 109.49}, "sites": [["Li", "4i", 0.2521, 0, 0.7471], ["Li", "8j", 0.2483, 0.3348, 0.7496], ["H", "2a", 0, 0, 0], ["H", "4g", 0, 0.3327, 0], ["H", "4h", 0, 0.1666, 0.5], ["F", "2d", 0, 0.5, 0.5]], "relaxed_in": "r²SCAN", "starting_structure": "a calculated one from the Alexandria database"}, "values": {"refractive_index_at_long_wavelengths": 1.76, "electronic_permittivity": 3.11, "refractive_index_at_589_nm": 1.81, "birefringence_at_long_wavelengths": 0.002, "birefringence_at_589_nm": 0.003, "abbe_number": 24, "onset_of_direct_absorption_at_1_per_μm_eV": 5.11, "onset_above_band_gap_eV": 0.15, "onset_of_direct_absorption_at_10_per_μm_eV": 5.46, "direct_absorption_at_589_nm_per_μm": 0, "efficiency_of_an_ideal_solar_cell_0.5_μm_thick_by_direct_absorption_percent": 0.0}, "ground_state": {"method": "r²SCAN", "program": "dft", "energy_above_hull_meV_per_atom": 11, "magnetic_order": "none"}, "notes_on_the_results": {"notes": ["Every transition is moved up by 0.41 eV, which makes the least direct gap 5.11 eV, as in HSE06. The band gap in HSE06 is 4.96 eV, and without phonons nothing is absorbed between the two.", "The transition across r²SCAN's least direct gap, at a point near k = (0, 0.75, 0), is allowed: its Kane energy 2|p|²/m is 4.35 eV, as a mean over polarisations.", "Some polarisation reaches 1 per μm at 5.11 eV, and at 5.44 eV all of them do, a spread of 0.33 eV. The first polarisation lies at 32° from c and the last along b, 90° apart.", "Up to 12 eV, the mean ε₂, smoothed by 0.1 eV, has a peak of 6.0 at 7.1 eV."]}, "run_times": {"this_property": ["HSE06 single point with band energies (12 atoms, 63 k-points, bands at 6 k-points): 5 s on 16 vCPUs (Intel Xeon).", "r²SCAN single point with independent-particle optics (12 atoms, 192 k-points, 96-point k-mesh for the optics, 42 bands, k·p interpolation between the k-points): 30 s on 4 vCPUs (Intel Xeon).", "r²SCAN single point with independent-particle optics (12 atoms, 192 k-points, 1 k-point for the optics, 19 empty bands): 11 s on 4 vCPUs (Intel Xeon).", "Together these used 4.1 vCPU-minutes."]}}